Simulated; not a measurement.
{"formula": "Pd3Te2", "space_group": "Cmcm", "property": "phonon-limited electrical resistivity", "method": {"name": "Harmonic phonons and their coupling to the electrons by linear response in PBEsol, with spin–orbit coupling, and then the Boltzmann equation, whose result our own script scales to the converged plasma energy", "program": "dft", "known_error": "In our tests on 16 heavy metals it gave 0.6 to 1.3 times the measured resistivities, and typically 0.85 times."}, "notes": ["The mesh of phonons stands for a supercell 12 Å wide. The electrons' smearing of 0.4 eV, with which the phonons were calculated, can hide a weak charge-density wave. For the sums over the Fermi surface, the phonons and their coupling were interpolated onto a much denser mesh.", "The resistivity that is given without an axis is the inverse of the conductivity's mean over directions, the mean free path is a mean too, and the plasma energy a root mean square.", "In our tests on 19 superconductors, which were without spin–orbit coupling, λ in PBEsol missed the value inferred from experiment by a factor of 1.4 on average.", "It's in PBEsol since we don't run r²SCAN's linear response with spin–orbit coupling.", "The remaining notes are on the crystal's structure and ground state.", "A real form can lie above another if it is made at high pressure or temperature. DFT can also misrank two forms, as r²SCAN puts rutile above anatase, and hcp Co above bcc."], "caution": "Some of these results are doubtful; see the notes after them.", "values": {"resistivity_300K_microohm_cm": 41, "resistivity_by_axis_300K_microohm_cm": {"a": 36, "b": 80, "c": 31}, "resistivity_rise_300K_percent_per_K": 0.34, "resistivity_77K_microohm_cm": 8.8, "resistivity_of_8nm_wire_along_best_of_three_axes_300K_microohm_cm": 41, "current_weighted_mean_free_path_300K_nm": 3.6, "drude_lifetime_300K_fs": 5.9, "electronic_thermal_conductivity_by_wiedemann_franz_300K_W_per_m_K": 18, "plasma_energy_eV": 4.5, "plasma_energy_by_axis_eV": {"a": 4.8, "b": 3.2, "c": 5.1}, "root_mean_square_fermi_speed_1e6_m_per_s": 0.51, "states_of_both_spins_at_fermi_level_per_eV_per_atom": 0.57, "electron_phonon_coupling_lambda": 0.71, "transport_electron_phonon_coupling": 0.71, "phonon_energy_below_which_half_of_the_transport_coupling_lies_meV": 9.2, "phonon_energy_below_which_half_of_the_resistivity_at_77K_lies_meV": 8.4}, "structure": {"cell": {"a": 3.895, "b": 12.776, "c": 7.969}, "sites": [["Pd", "4c", 0, 0.4666, 0.25], ["Pd", "8f", 0, 0.3371, 0.5684], ["Te", "4a", 0, 0, 0], ["Te", "4c", 0, 0.2587, 0.25]], "relaxed_in": "r²SCAN", "starting_structure": "a calculated one from the Materials Project"}, "ground_state": {"method": "r²SCAN", "program": "dft", "energy_above_hull_meV_per_atom": 63, "magnetic_order": "none"}, "notes_on_the_results": {"notes": ["The values aren't for the structure given, but for the one to which it relaxes again in PBEsol without spin–orbit coupling, where its volume is 3.2% smaller.", "In μΩ cm, the resistivity is 1207 times the transport coupling, λ_tr, over the square of the plasma energy in eV, times 0.98 for how fully 300 K excites the phonons, and times 0.98 for the rest: the current favours the states that scatter least, and the bands change within kT of the Fermi level. The rise with temperature and the value at 77 K are by Ziman's formula, which at 77 K lay 10 to 80% above the full Boltzmann equation in our tests.", "The wire is a square one along c, the best of three directions at right angles, whose walls scatter every electron diffusely. Wires in other directions may differ: in our two tests on cubic metals, they gave up to 7% more in NiAl, and about twice as much in ReO₃.", "The mean free path isn't scaled to the converged plasma energy, and its convergence with the mesh for the Fermi surface wasn't checked. With an eighth of the points on the mesh for the Fermi surface, the resistivity comes out within 1%, and the wire's differs by 1%. The full mesh's density of states is within 3% of the converged one. The phonons' own mesh wasn't refined. At q = (0, 0, 0.5), q = (0, 1, 0), q = (0.5, 0.5, 0) and q = (0.5, 0.5, 0.5) in the reciprocal axes of the cell that is given, where a distortion would double the primitive cell, the phonons are merely interpolated, so an instability there could be missed.", "The remaining notes are on the crystal's structure and ground state.", "The crystal lies 63 meV per atom above another structure of this formula, one from OQMD in space group R32."]}, "run_times": {"this_property": ["PBEsol single point, 2 runs (10 atoms): 6 s (48 k-points) and 24 s (540 k-points) on 4 vCPUs (Intel Xeon).", "PBEsol relaxation (10 atoms, 240 k-points, 6 steps): 21 s on 4 vCPUs (AMD EPYC 9R45).", "PBEsol+SOC DFPT electron–phonon coupling with its ground state, Boltzmann resistivity and Eliashberg equations (10 atoms, 162 k-points, 6-point q-mesh, 3,072-point fine k- and q-mesh): 4.4 h on 60 vCPUs (Intel Xeon).", "Together these used 263 vCPU-hours."]}}